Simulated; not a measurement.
{"formula": "Sr2HCl2F", "space_group": "P-4m2", "property": "spin–orbit splittings at the band edges", "method": {"name": "r²SCAN with spin–orbit coupling", "program": "dft", "known_error": "In our tests on 11 semiconductors with no atom heavier than tellurium, r²SCAN's split-off energies were typically 5% under the measured ones (in Carrier and Wei, arXiv:cond-mat/0403409), while its gaps are usually too narrow, and its spin splittings have had only one test against measurement (Sakano et al., arXiv:1205.3005)."}, "notes": ["The bands, and so the gap, were made self-consistent with spin–orbit coupling, with no atom moved.", "The remaining notes are on the crystal's structure and ground state.", "The gap of a halide in r²SCAN is typically 25 to 35% too narrow, by our tests."], "structure": {"cell": {"a": 4.119, "c": 6.955}, "sites": [["Sr", "2g", 0, 0.5, 0.2002], ["H", "1a", 0, 0, 0], ["Cl", "2g", 0, 0.5, 0.6472], ["F", "1b", 0.5, 0.5, 0]], "relaxed_in": "r²SCAN", "starting_structure": "a calculated one from the Open Quantum Materials Database"}, "values": {"r²SCAN_gap_without_the_coupling_eV": 4.91, "r²SCAN_gap_with_the_coupling_eV": 4.91, "valence_top_at": "Z", "conduction_bottom_at": "Z", "valence_spin_splitting_meV": 0, "valence_spin_splitting_coefficient_α_eV_Å": "under 0.05", "conduction_spin_splitting_meV": 0, "conduction_spin_splitting_coefficient_α_eV_Å": "under 0.05"}, "ground_state": {"method": "r²SCAN", "program": "dft", "energy_above_hull_meV_per_atom": 3, "magnetic_order": "none"}, "notes_on_the_results": {"notes": ["Without the coupling, neither edge is a threefold level that lies clear of the other bands, so no split-off energy is given.", "Spins at the valence edge: the band's two branches lie within 1 meV of each other. Near Z they have no splitting that is linear in k, or one with a coefficient under 0.05 eV Å.", "Spins at the conduction edge: the band's two branches lie within 1 meV of each other. Near Z they have no splitting that is linear in k, or one with a coefficient under 0.05 eV Å. The fit gives about 0.007, which is too small to be resolved here."]}, "run_times": {"this_property": ["r²SCAN+SOC single point with band energies (6 atoms, 72 k-points, with a search for the band edges over many further k-points): 10 s on 16 vCPUs (Intel Xeon)."]}}